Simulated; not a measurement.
{"formula": "La3SbS2", "space_group": "Immm", "property": "Mössbauer parameters", "of": {"nucleus": "121Sb"}, "method": {"name": "r²SCAN+rVV10", "program": "dft", "known_error": "In our tests its isomer shifts missed 16 measured ones by 0.5 mm/s on average, and its quadrupole couplings missed 83 measured ones of various elements, three of them Sb's, by 10% in the median."}, "notes": ["The parameters are for atoms at rest. Velocities are for the γ ray of 37.13 keV. The coupling is eQVzz, for the ground level's tabulated quadrupole moment Q of −543 mb (Stone, IAEA, INDC(NDS)-0833, 2021).", "The isomer shift is against InSb, from the density at the nucleus by a straight line that is fitted to the measured shifts of 16 sites. In our tests that line put InSb itself at +0.47 mm/s, and not at zero. How well it ranks similar crystals hasn't been tested.", "Spin–orbit coupling is left out, which can move the gradients at and beside Sb. In our tests it moved some heavy elements' by next to nothing, and Bi's in Bi₂Se₃ by over half."], "caution": "Some of these results are doubtful; see the notes after them.", "structure": {"cell": {"a": 4.31, "b": 6.15, "c": 12.871}, "sites": [["La", "2a", 0, 0, 0], ["La", "4i", 0, 0, 0.3202], ["Sb", "2d", 0.5, 0, 0.5], ["S", "4j", 0.5, 0, 0.1633]], "relaxed_in": "r²SCAN+rVV10", "starting_structure": "a calculated one from the Alexandria database"}, "values": {"sites": {"Sb": {"isomer_shift_mm_per_s": 1.09, "quadrupole_coupling_mm_per_s": -0.57, "Vzz_1e21_V_per_m2": 1.31, "asymmetry": 0.28, "Vzz_axis": "along c"}}}, "ground_state": {"method": "r²SCAN+rVV10", "program": "dft", "energy_above_hull_meV_per_atom": 57, "magnetic_order": "none"}, "notes_on_the_results": {"notes": ["At Sb, a coarser mesh of k-points changes the quadrupole coupling by 0.07 mm/s.", "By Löwdin's projections, Sb's valence shell holds 1.48 s and 3.83 p electrons, of which the p orbital along the axis of Vzz holds 1.28 electrons, and the two across it 1.28 each on average. These counts move charge from anions to cations, so they compare only between sites with like neighbours, and to about 0.03 electron. In our tests an imbalance of under 0.2 electron followed the gradient poorly. In a few test crystals an s electron was worth about −19 mm/s of shift, and a p electron +1."]}, "run_times": {"this_property": ["r²SCAN+rVV10 single point with electric field gradients, 2 runs (6 atoms): 11 s (1,125 k-points) and 19 s (2,560 k-points) on 16 vCPUs (AMD EPYC).", "r²SCAN+rVV10 single point (6 atoms, 540 k-points): 27 s on 4 vCPUs (AMD EPYC).", "Together these used 9.8 vCPU-minutes."]}}